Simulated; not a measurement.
{"formula": "Li6Pd2O7", "space_group": "P-1", "property": "refractive index and optical absorption", "method": {"name": "r²SCAN by independent particles, moved to HSE06's gap, without excitons, local fields, phonons or spin–orbit coupling", "program": "dft", "known_error": "In our tests on 54 crystals with direct gaps over 1.2 eV, it missed the refractive index measured below the gap by 3% on average, while Abbe numbers were about a quarter too high, and absorption near the edge was often only half the measured."}, "notes": ["The onsets share the error of HSE06's gap. We have no test on such crystals, and in our tests on nine compounds of Pd, Pt or Ir without moments, none an oxide, fluoride or chloride, HSE06 missed the measured gap by 0.3 eV on average, either way.", "Coordinates of k are in the reciprocal axes of the conventional cell.", "The remaining notes are on the crystal's structure and ground state.", "In our tests on compounds of Rh, Ir, Pd, Pt or Au with oxygen or a halogen, the gap in r²SCAN was typically 30 to 50% narrower than HSE06's, which may itself be too wide."], "values": {"refractive_index_at_long_wavelengths": 2.4, "electronic_permittivity": 5.74, "refractive_index_at_589_nm": 2.65, "refractive_index_at_589_nm_by_polarisation": {"at 4° from c": 2.47, "at 29° from b": 2.59, "at 35° from a": 2.86}, "birefringence_at_long_wavelengths": 0.242, "birefringence_at_589_nm": 0.387, "abbe_number": null, "onset_of_direct_absorption_at_1_per_μm_eV": 2.62, "onset_above_band_gap_eV": 0.18, "onset_of_direct_absorption_at_10_per_μm_eV": 2.74, "direct_absorption_at_589_nm_per_μm": 0, "efficiency_of_an_ideal_solar_cell_0.5_μm_thick_by_direct_absorption_percent": 9.3}, "structure": {"cell": {"a": 5.081, "b": 5.097, "c": 5.812, "alpha": 72.8, "beta": 88.84, "gamma": 79.54}, "sites": [["Li", "2i", 0.1287, 0.2942, 0.6928], ["Li", "2i", 0.137, 0.2702, 0.169], ["Li", "2i", 0.4227, 0.7234, 0.5564], ["Pd", "2i", 0.3694, 0.7526, 0.0649], ["O", "1a", 0, 0, 0], ["O", "2i", 0.237, 0.5199, 0.3639], ["O", "2i", 0.2745, 0.5096, 0.8759], ["O", "2i", 0.4912, 0.9948, 0.2405]], "relaxed_in": "r²SCAN", "starting_structure": "a calculated one from the Open Quantum Materials Database"}, "ground_state": {"method": "r²SCAN", "program": "dft", "energy_above_hull_meV_per_atom": 46, "magnetic_order": "none"}, "notes_on_the_results": {"notes": ["Every transition is moved up by 1.29 eV, which makes the least direct gap 2.62 eV, as in HSE06. The band gap in HSE06 is 2.44 eV, and without phonons nothing is absorbed between the two.", "The transition across r²SCAN's least direct gap, at a point near k = (−0.47, 0.07, 0.17), is weak: its Kane energy 2|p|²/m is 0.11 eV, as a mean over polarisations. The first transition at that point whose mean Kane energy is 1 eV or more lies 2.60 eV higher.", "The polarisations' onsets lie close together: their spread, from where one reaches 1 per μm to where all do, is 0.05 eV.", "Up to 10 eV, the mean ε₂, smoothed by 0.1 eV, has peaks of 4.0 at 2.9 eV, 6.0 at 4.0 eV and 9.4 at 5.1 eV.", "The mean index rises by 0.3827 from 656 to 486 nm, for an Abbe number of 4.3, which doesn't count, since the crystal absorbs at or near those wavelengths.", "Sunlight (AM1.5G) offers 7.0 mA/cm² above the band gap of 2.44 eV, of which a film 500 nm thick on a mirror, with no reflection at its front, absorbs 4.8 by direct transitions. With only the radiative loss of a perfect absorber with that gap, a film's efficiency would be 9.3%."]}, "run_times": {"this_property": ["HSE06 single point with band energies (15 atoms, 126 k-points, bands at 10 k-points): 43 s on 16 vCPUs (Intel Xeon).", "r²SCAN single point with independent-particle optics (15 atoms, 120 k-points, 60-point k-mesh for the optics, 94 bands, k·p interpolation between the k-points): 94 s on 4 vCPUs (Intel Xeon).", "r²SCAN single point with independent-particle optics (15 atoms, 120 k-points, 1 k-point for the optics, 29 empty bands): 35 s on 4 vCPUs (Intel Xeon).", "Together these used 20 vCPU-minutes."]}}